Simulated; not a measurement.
{"series": "Core levels after adsorption of aromatic rings on bare NiSi(010), in the setting Pnma, whose b is the shortest axis", "what_changes": "the ring", "about": "These values are gathered from the members' own records, and the series may have further members that aren't given here. A pair of members is compared in the methods that have both. The methods disagree on it if two put it in opposite orders, each by more than any stated margin, and it's otherwise too close to tell if one is within that margin. Signs are counted likewise. A percentage is null where the mean size is within the margin. Agreement between methods doesn't show that they're right.", "quantities": [{"quantity": "C 1s binding energy from the Fermi level, in eV", "methods_and_checks": ["Plane-wave PAW DFT in VASP 6.6.1, as the difference of total energies with and without a core hole, corrected on a surface for the hole's periodic images. Each functional takes the same structure, which r²SCAN+rVV10 in our DFT code relaxed, mostly from a learned potential's proposal. Each element's binding energies are tied to one measured line, so the functionals' agreement on their size shows little, and it's their changes between members that test them. The runs have a frozen core, and on our test molecules r²SCAN's 2p shifts of Al, Si, P and S were on average 6 to 7% larger than all-electron PySCF's, by up to 0.6 eV, and some metals' were off by as large a share or more. A small shift whose initial- and final-state parts nearly cancel can be off by a larger one. A member with unlike atoms of an element gives the sort that its note names. Unless the quantity names an element, that atom can be of another element from one member to the next, as the one that binds comes first. Outside metals each face has its own zero, its vacuum level, so a change of binding energy between faces includes that of their potentials, and spectra wouldn't show it as it stands. Members can differ in their site and coverage, and their own records have the known errors."], "members": [{"member": "C6H6", "note": "1s of C in C6H6, bonded to H and 2 C, and to Si of the surface; its sort is unchecked against measurements", "r²SCAN": 284.57, "RPBE": 284.55, "PBEsol": 284.63}, {"member": "pyridine", "note": "1s of C in pyridine, bonded to H, N and C, and to Si of the surface; its sort is unchecked against measurements", "r²SCAN": 285.24, "RPBE": 285.22, "PBEsol": 285.32}, {"member": "pyrrole", "note": "1s of C in pyrrole, bonded to H, N and C, and to Si of the surface; its sort is unchecked against measurements", "r²SCAN": 285.41, "RPBE": 285.41, "PBEsol": 285.53}, {"member": "thiophene", "note": "1s of C in thiophene, bonded to H, C and S, and to Si of the surface; its sort is unchecked against measurements", "r²SCAN": 284.85, "RPBE": 284.85, "PBEsol": 284.97}, {"member": "benzotriazole", "note": "1s of C in benzotriazole, bonded to 2 C and N; its sort is unchecked against measurements", "r²SCAN": 285.53, "RPBE": 285.47, "PBEsol": 285.6}], "agreement": {"margin": 0.1, "all methods": {"on_each_member's_sign": {"agree": 5, "disagree": 0}, "on_each_pair's_order": {"agree": 9, "disagree": 0, "too_close_to_tell": 1}}, "RPBE against r²SCAN": {"on_each_member's_sign": {"agree": 5, "disagree": 0}, "on_each_pair's_order": {"agree": 9, "disagree": 0, "too_close_to_tell": 1}, "mean_difference": -0.02, "mean_absolute_difference_as_percent_of_the_mean_size": 0.0, "mean_absolute_difference_in_changes_between_members_as_percent_of_their_mean_size": 5.6}, "PBEsol against r²SCAN": {"on_each_member's_sign": {"agree": 5, "disagree": 0}, "on_each_pair's_order": {"agree": 9, "disagree": 0, "too_close_to_tell": 1}, "mean_difference": 0.09, "mean_absolute_difference_as_percent_of_the_mean_size": 0.0, "mean_absolute_difference_in_changes_between_members_as_percent_of_their_mean_size": 6.9}}}, {"quantity": "shift of the named atom's line from the free molecule's, in eV", "methods_and_checks": ["Plane-wave PAW DFT in VASP 6.6.1, as the difference of total energies with and without a core hole, corrected on a surface for the hole's periodic images. Each functional takes the same structure, which r²SCAN+rVV10 in our DFT code relaxed, mostly from a learned potential's proposal. Each element's binding energies are tied to one measured line, so the functionals' agreement on their size shows little, and it's their changes between members that test them. The runs have a frozen core, and on our test molecules r²SCAN's 2p shifts of Al, Si, P and S were on average 6 to 7% larger than all-electron PySCF's, by up to 0.6 eV, and some metals' were off by as large a share or more. A small shift whose initial- and final-state parts nearly cancel can be off by a larger one. A member with unlike atoms of an element gives the sort that its note names. Unless the quantity names an element, that atom can be of another element from one member to the next, as the one that binds comes first. Outside metals each face has its own zero, its vacuum level, so a change of binding energy between faces includes that of their potentials, and spectra wouldn't show it as it stands. Members can differ in their site and coverage, and their own records have the known errors."], "members": [{"member": "C6H6", "note": "1s of C in C6H6, bonded to H and 2 C, and to Si of the surface; counted from free C6H6's C bonded to H and 2 C; its sort is unchecked against measurements", "r²SCAN": -1.02, "RPBE": -1.15, "PBEsol": -1.05}, {"member": "pyridine", "note": "1s of N in pyridine, bonded to 2 C, and to Si of the surface; counted from free pyridine's N bonded to 2 C; its sort is unchecked against measurements", "r²SCAN": -0.98, "RPBE": -1.11, "PBEsol": -0.96}, {"member": "pyrrole", "note": "1s of N in pyrrole, bonded to H and 2 C, and to Si of the surface; counted from free pyrrole's N bonded to H and 2 C; its sort is unchecked against measurements", "r²SCAN": -0.88, "RPBE": -1.0, "PBEsol": -0.87}, {"member": "thiophene", "note": "2p3/2 of S in thiophene, bonded to 2 C, and to Si of the surface; counted from free thiophene's S bonded to 2 C; its sort is unchecked against measurements", "r²SCAN": -1.5, "RPBE": -1.63, "PBEsol": -1.51}, {"member": "benzotriazole", "note": "1s of N in benzotriazole, bonded to 2 N, and to Si of the surface; counted from free benzotriazole's N bonded to 2 N; its sort is unchecked against measurements", "r²SCAN": -1.97, "RPBE": -2.01, "PBEsol": -1.85}], "agreement": {"margin": 0.1, "all methods": {"on_each_member's_sign": {"agree": 5, "disagree": 0}, "on_each_pair's_order": {"agree": 8, "disagree": 0, "too_close_to_tell": 2}}, "RPBE against r²SCAN": {"on_each_member's_sign": {"agree": 5, "disagree": 0}, "on_each_pair's_order": {"agree": 8, "disagree": 0, "too_close_to_tell": 2}, "mean_difference": -0.11, "mean_absolute_difference_as_percent_of_the_mean_size": 8.7, "mean_absolute_difference_in_changes_between_members_as_percent_of_their_mean_size": 7.0}, "PBEsol against r²SCAN": {"on_each_member's_sign": {"agree": 5, "disagree": 0}, "on_each_pair's_order": {"agree": 8, "disagree": 0, "too_close_to_tell": 2}, "mean_difference": 0.022, "mean_absolute_difference_as_percent_of_the_mean_size": 3.0, "mean_absolute_difference_in_changes_between_members_as_percent_of_their_mean_size": 12.2}}}, {"quantity": "shift from the substrate's own line, of a surface atom that the species has changed, in eV", "methods_and_checks": ["Plane-wave PAW DFT in VASP 6.6.1, as the difference of total energies with and without a core hole, corrected on a surface for the hole's periodic images. Each functional takes the same structure, which r²SCAN+rVV10 in our DFT code relaxed, mostly from a learned potential's proposal. Each element's binding energies are tied to one measured line, so the functionals' agreement on their size shows little, and it's their changes between members that test them. The runs have a frozen core, and on our test molecules r²SCAN's 2p shifts of Al, Si, P and S were on average 6 to 7% larger than all-electron PySCF's, by up to 0.6 eV, and some metals' were off by as large a share or more. A small shift whose initial- and final-state parts nearly cancel can be off by a larger one. A member with unlike atoms of an element gives the sort that its note names. Unless the quantity names an element, that atom can be of another element from one member to the next, as the one that binds comes first. Outside metals each face has its own zero, its vacuum level, so a change of binding energy between faces includes that of their potentials, and spectra wouldn't show it as it stands. Members can differ in their site and coverage, and their own records have the known errors."], "members": [{"member": "C6H6", "note": "2p3/2 of surface Ni bonded to 4 Si, and to 2 C of the species; its sort is unchecked against measurements", "r²SCAN": -0.57, "RPBE": -0.54, "PBEsol": -0.53}, {"member": "pyridine", "note": "2p3/2 of surface Ni bonded to 4 Si, and to 2 C of the species; its sort is unchecked against measurements", "r²SCAN": -0.53, "RPBE": -0.5, "PBEsol": -0.49}, {"member": "pyrrole", "note": "2p3/2 of surface Ni bonded to 4 Si, and to 2 C of the species; its sort is unchecked against measurements", "r²SCAN": -0.49, "RPBE": -0.47, "PBEsol": -0.46}, {"member": "thiophene", "note": "2p3/2 of surface Ni bonded to 4 Si, and to 2 C of the species; its sort is unchecked against measurements", "r²SCAN": -0.51, "RPBE": -0.48, "PBEsol": -0.48}, {"member": "benzotriazole", "note": "2p3/2 of surface Ni bonded to 4 Si, and to N of the species; its sort is unchecked against measurements", "r²SCAN": -0.83, "RPBE": -0.8, "PBEsol": -0.78}], "agreement": {"margin": 0.1, "all methods": {"on_each_member's_sign": {"agree": 5, "disagree": 0}, "on_each_pair's_order": {"agree": 4, "disagree": 0, "too_close_to_tell": 6}}, "RPBE against r²SCAN": {"on_each_member's_sign": {"agree": 5, "disagree": 0}, "on_each_pair's_order": {"agree": 4, "disagree": 0, "too_close_to_tell": 6}, "mean_difference": 0.028, "mean_absolute_difference_as_percent_of_the_mean_size": 4.8, "mean_absolute_difference_in_changes_between_members_as_percent_of_their_mean_size": 2.7}, "PBEsol against r²SCAN": {"on_each_member's_sign": {"agree": 5, "disagree": 0}, "on_each_pair's_order": {"agree": 4, "disagree": 0, "too_close_to_tell": 6}, "mean_difference": 0.038, "mean_absolute_difference_as_percent_of_the_mean_size": 6.5, "mean_absolute_difference_in_changes_between_members_as_percent_of_their_mean_size": 6.8}}}, {"quantity": "N 1s binding energy from the Fermi level, in eV", "methods_and_checks": ["Plane-wave PAW DFT in VASP 6.6.1, as the difference of total energies with and without a core hole, corrected on a surface for the hole's periodic images. Each functional takes the same structure, which r²SCAN+rVV10 in our DFT code relaxed, mostly from a learned potential's proposal. Each element's binding energies are tied to one measured line, so the functionals' agreement on their size shows little, and it's their changes between members that test them. The runs have a frozen core, and on our test molecules r²SCAN's 2p shifts of Al, Si, P and S were on average 6 to 7% larger than all-electron PySCF's, by up to 0.6 eV, and some metals' were off by as large a share or more. A small shift whose initial- and final-state parts nearly cancel can be off by a larger one. A member with unlike atoms of an element gives the sort that its note names. Unless the quantity names an element, that atom can be of another element from one member to the next, as the one that binds comes first. Outside metals each face has its own zero, its vacuum level, so a change of binding energy between faces includes that of their potentials, and spectra wouldn't show it as it stands. Members can differ in their site and coverage, and their own records have the known errors."], "members": [{"member": "pyridine", "note": "1s of N in pyridine, bonded to 2 C, and to Si of the surface; its sort is unchecked against measurements", "r²SCAN": 398.88, "RPBE": 398.84, "PBEsol": 398.99}, {"member": "pyrrole", "note": "1s of N in pyrrole, bonded to H and 2 C, and to Si of the surface; its sort is unchecked against measurements", "r²SCAN": 400.57, "RPBE": 400.55, "PBEsol": 400.65}, {"member": "benzotriazole", "note": "1s of N in benzotriazole, bonded to 2 N, and to Si of the surface; its sort is unchecked against measurements", "r²SCAN": 399.46, "RPBE": 399.45, "PBEsol": 399.64}], "agreement": {"margin": 0.1, "all methods": {"on_each_member's_sign": {"agree": 3, "disagree": 0}, "on_each_pair's_order": {"agree": 3, "disagree": 0}}, "RPBE against r²SCAN": {"on_each_member's_sign": {"agree": 3, "disagree": 0}, "on_each_pair's_order": {"agree": 3, "disagree": 0}, "mean_difference": -0.0233, "mean_absolute_difference_as_percent_of_the_mean_size": 0.0, "mean_absolute_difference_in_changes_between_members_as_percent_of_their_mean_size": 1.8}, "PBEsol against r²SCAN": {"on_each_member's_sign": {"agree": 3, "disagree": 0}, "on_each_pair's_order": {"agree": 3, "disagree": 0}, "mean_difference": 0.123, "mean_absolute_difference_as_percent_of_the_mean_size": 0.0, "mean_absolute_difference_in_changes_between_members_as_percent_of_their_mean_size": 5.9}}}]}